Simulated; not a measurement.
{"formula": "La2PdGa7", "space_group": "P-4m2", "property": "plasma frequency and Fermi velocity", "method": {"name": "r²SCAN", "program": "The DFT code and BoltzTraP2 26.3.1", "known_error": "In our tests on 28 metals, its plasma frequencies missed the measured ones by 13% in the median and were mostly too high, most of all in the magnets Fe and FeSn, at 1.7 and 2.6 times the measured."}, "notes": ["BoltzTraP2 interpolated the bands from 1650 irreducible k-points. The sums over the Fermi surface are at 300 K, without spin–orbit coupling. The plasma frequency is Drude's, unscreened. All electrons are taken to have one mean free path λ, which isn't calculated. Correlations that make electrons heavier are left out."], "caution": "The crystal's structure or ground state is in some doubt; see the notes after the results.", "values": {"plasma_frequency_eV": 3.48, "rms_fermi_velocity_1e5_m_per_s": 5.11, "resistivity_times_mean_free_path_1e-16_ohm_m2": 22.3, "lowest_plasma_frequency_eV": 2.49, "highest_plasma_frequency_eV": 3.88, "resistivity_times_mean_free_path_along_best_axis_1e-16_ohm_m2": 18.2, "resistivity_times_mean_free_path_along_worst_axis_1e-16_ohm_m2": 40.4}, "structure": {"cell": {"a": 4.358, "c": 10.5}, "sites": [["La", "2g", 0, 0.5, 0.2483], ["Pd", "1a", 0, 0, 0], ["Ga", "1b", 0.5, 0.5, 0], ["Ga", "1c", 0.5, 0.5, 0.5], ["Ga", "1d", 0, 0, 0.5], ["Ga", "2g", 0, 0.5, 0.6352], ["Ga", "2g", 0, 0.5, 0.8735]], "relaxed_in": "r²SCAN", "starting_structure": "a calculated one from the Alexandria database"}, "ground_state": {"method": "r²SCAN", "program": "dft", "energy_above_hull_meV_per_atom": 24, "magnetic_order": "none"}, "notes_on_the_results": {"notes": ["The plasma frequency is 3.88 eV in the ab plane and 2.49 along c, with a root mean square of 3.48. On their own k-mesh, these sums have 0.36 states per eV and atom at the Fermi level.", "The resistivity times λ is 18.2 × 10⁻¹⁶ Ω m² in the ab plane and 40.4 along c, with a harmonic mean of 22.3.", "The remaining notes are on the crystal's structure and ground state.", "The crystal lies 24 meV per atom above another structure of this formula, one built by analogy with a form of Ce₂PdGa₇, in space group P4mm."]}, "run_times": {"this_property": ["r²SCAN single point with band energies (10 atoms, 256 k-points, bands at 50 k-points): 32 s on 4 vCPUs (AMD EPYC).", "r²SCAN single point with band energies, 8 runs (10 atoms, 256 k-points): from 12 s (bands at 115 k-points) to 52 s (bands at 1,650 k-points) on 16 vCPUs (AMD EPYC), summing to 3.5 min.", "BoltzTraP2, band interpolation and Boltzmann transport, 5 runs (10 atoms): from 3 s (5 bands, 50 irreducible k-points) to 21 s (6 bands, 1,650 irreducible k-points) on 4 vCPUs (Intel Xeon), summing to 37 s.", "Together these used 60 vCPU-minutes."]}}